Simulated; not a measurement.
{"subject": "Segregation of S in place of Al to the coincidence interface of Al-terminated θ-CuAl2(001) with two sheets of graphene", "series": ["Guests in place of Al at the coincidence interface of Al-terminated θ-CuAl2(001) with two sheets of graphene, in which the guest changes", "S in place of Al at the interfaces of CuAl2 (θ phase), in which the other material or the faces that meet changes"], "method": "Plane-wave PAW r²SCAN+rVV10, at a cutoff of 450 eV, with no spin–orbit coupling, zero-point energy or entropy. The periodic cell has 170 sites and one guest for every 1.08 nm² of the interface, 8.5 Å from its images. Its size is fixed, and its second interface, whose atoms are held, is 13.3 Å away across the CuAl2. The learned potential PET-MAD proposed forms at the interface from 67 starts. r²SCAN+rVV10 relaxed 12 of those forms, mostly the likeliest to be lowest. The perfect crystal, in a cell of 96 sites, was searched likewise. Throughout, the perfect crystal included, the guest replaces one Al atom. It may prefer another sort of site, which isn't compared here. A guest beside a vacancy wasn't tried, and a large one may lie lower there. Nor was it tried on the sites of the C or inside that, where it may lie lower. Relaxations ran to 0.015 eV/Å, looser than the program's default, on 5 k-points with a Gaussian smearing of 0.25 eV. Each energy is a single point on 27 k-points, at a smearing of 0.15 eV, with a search for lower electronic states, extrapolated to no smearing. In those the program solves a few k-points and interpolates to the rest, which isn't its default, and the search's trials take a coarser mesh. The other cells' meshes are about as dense. The other methods are such single points on r²SCAN+rVV10's lowest structures, scaled to their own volume of CuAl2: rev-vdW-DF2 (390 eV, lengths × 1.0121) and RPBE+D4 (390 eV, lengths × 0.9952). Neighbours are an element's atoms up to 1.25 times as far as its nearest. A Bader charge is left out where the program warned that the basins are ill-defined. A segregation energy is a form's energy less that of the guest's lowest form in the perfect crystal, so a negative one means that the interface binds it. Whether the guest would dissolve or precipitate isn't tested.", "known_errors": "In our tests on 6 cases at interfaces, twice the area moved the lowest segregation energy by 0.04 eV on average (8% of the mean size, and at most 0.11 eV), and the change in the work of separation by 0.07 eV on average (8% of the mean size, and at most 0.18 eV). Harder searches on other potentials found a form over 0.05 eV lower, in the bulk or at the interface, in none of 20 random cases, and on the faces in 4 of 20. None of those tests had a compound wire or SiO2. ", "lab_check": "Too few measurements could be compared to pass or fail our segregation energies at interfaces. Against the only one, a loosely measured enthalpy at Al's interface with Al₂O₃, r²SCAN bound the guest too weakly, by 57% of the measured size.", "clean_interface": {"method": "r²SCAN+rVV10", "surface_cells_of_wire_and_partner": [3, 20], "angle_between_their_shortest_lattice_vectors_deg": 15.0, "wire_strain_percent": 0, "partner_principal_strains_percent": [3.5, -0.4], "wire_thickness_A": 13.3, "partner_thickness_A": 6.5, "wire_atoms_in_a_full_layer": 18, "wire_atoms_added_at_the_interface": 0, "wires_outer_layers": [{"atoms": 12, "spacing_from_the_partners_first_layer_A": 3.49}, {"atoms": 6, "spacing_from_the_partners_first_layer_A": 4.45}], "pairs_across_the_interface": {"Al-C": {"shortest_A": 3.5}, "Cu-C": {"shortest_A": 4.48}}, "work_of_separation_J_m2": 0.35, "work_of_parting_one_layer_within_the_wire_J_m2": 2.4, "found_by": "learned potentials' searches over translations and the number of the wire's formula units, with the lowest forms relaxed in r²SCAN+rVV10. The orientation and termination were chosen, and the interface was kept sharp."}, "doubts": ["Some of these results are doubtful; see the notes after them."], "in_the_perfect_crystal": [{"form": "in place of Al", "r²SCAN+rVV10": {"site_without_the_guest": {"neighbours": "4 Cu at a mean 2.55 Å and 11 Al at a mean 3.04 Å", "Voronoi_volume_A3": 15.5}, "guest_off_that_site_A": 1.1, "guest_to_neighbours_A": {"Al": [2.37, 2.37, 2.41, 2.76], "Cu": [2.5, 2.5]}, "guest_Voronoi_volume_A3": 16.0, "largest_move_of_the_host_A": 0.26, "guest_Bader_charge_e": -1.6}}], "at_the_interface": [{"form": "in place of Al, 1.0 Å from the plane", "such_places_per_nm2": 1.86, "r²SCAN+rVV10": {"site_without_the_guest": {"neighbours": "2 Cu at a mean 2.46 Å and 8 Al at a mean 3.00 Å", "Voronoi_volume_A3": 20.2}, "guest_off_that_site_A": 1.26, "guest_to_neighbours_A": {"Al": [2.29, 2.3], "Cu": [2.34], "C": [2.97, 3.04, 3.36, 3.4, 3.47, 3.58]}, "guest_Voronoi_volume_A3": 21.2, "largest_move_of_the_host_A": 0.45, "segregation_energy_eV": -1.3}}, {"form": "in place of Al, 1.0 Å from the plane", "such_places_per_nm2": 1.86, "r²SCAN+rVV10": {"site_without_the_guest": {"neighbours": "2 Cu at a mean 2.47 Å and 7 Al at a mean 2.97 Å", "Voronoi_volume_A3": 20.3}, "guest_off_that_site_A": 1.26, "guest_to_neighbours_A": {"Al": [2.29, 2.31], "Cu": [2.32], "C": [2.93, 3.16, 3.25, 3.31]}, "guest_Voronoi_volume_A3": 21.3, "largest_move_of_the_host_A": 0.5, "segregation_energy_eV": -1.28}}, {"form": "in place of Al, 1.1 Å from the plane", "such_places_per_nm2": 0.93, "r²SCAN+rVV10": {"site_without_the_guest": {"neighbours": "2 Cu at a mean 2.46 Å and 8 Al at a mean 3.00 Å", "Voronoi_volume_A3": 20.3}, "guest_off_that_site_A": 1.27, "guest_to_neighbours_A": {"Al": [2.29, 2.3], "Cu": [2.33], "C": [3.02, 3.06, 3.32, 3.35, 3.59, 3.59, 3.59, 3.69]}, "guest_Voronoi_volume_A3": 21.4, "largest_move_of_the_host_A": 0.45, "segregation_energy_eV": -1.25}}, {"form": "in place of Al, 1.0 Å from the plane", "such_places_per_nm2": 0.93, "r²SCAN+rVV10": {"site_without_the_guest": {"neighbours": "2 Cu at a mean 2.46 Å and 8 Al at a mean 3.00 Å", "Voronoi_volume_A3": 20.2}, "guest_off_that_site_A": 1.26, "guest_to_neighbours_A": {"Al": [2.29, 2.3], "Cu": [2.34], "C": [2.97, 3.08, 3.32, 3.4, 3.5, 3.65]}, "guest_Voronoi_volume_A3": 21.4, "largest_move_of_the_host_A": 0.48, "segregation_energy_eV": -1.24}}, {"form": "in place of Al, 1.0 Å from the plane", "such_places_per_nm2": 1.86, "r²SCAN+rVV10": {"site_without_the_guest": {"neighbours": "2 Cu at a mean 2.46 Å and 8 Al at a mean 3.01 Å", "Voronoi_volume_A3": 20.4}, "guest_off_that_site_A": 1.31, "guest_to_neighbours_A": {"Al": [2.28, 2.3], "Cu": [2.33], "C": [3.01, 3.05, 3.32, 3.43, 3.55, 3.6, 3.64, 3.71]}, "guest_Voronoi_volume_A3": 21.5, "largest_move_of_the_host_A": 0.47, "segregation_energy_eV": -1.24}}, {"form": "in place of Al, 1.0 Å from the plane", "such_places_per_nm2": 1.86, "r²SCAN+rVV10": {"site_without_the_guest": {"neighbours": "2 Cu at a mean 2.46 Å and 8 Al at a mean 3.00 Å", "Voronoi_volume_A3": 20.3}, "guest_off_that_site_A": 1.27, "guest_to_neighbours_A": {"Al": [2.29, 2.3], "Cu": [2.33], "C": [2.99, 3.04, 3.37, 3.44, 3.51, 3.52]}, "guest_Voronoi_volume_A3": 21.4, "largest_move_of_the_host_A": 0.42, "segregation_energy_eV": -1.23}}, {"form": "in place of Al, 4.0 Å from the plane (the tightest site)", "such_places_per_nm2": 1.86, "r²SCAN+rVV10": {"site_without_the_guest": {"neighbours": "4 Cu at a mean 2.57 Å and 11 Al at a mean 3.00 Å", "Voronoi_volume_A3": 15.1}, "guest_off_that_site_A": 0.59, "guest_to_neighbours_A": {"Cu": [2.33, 2.62], "Al": [2.38, 2.56, 2.63, 2.76, 2.86]}, "guest_Voronoi_volume_A3": 15.5, "largest_move_of_the_host_A": 0.42, "segregation_energy_eV": 0.51}}], "lowest_form": {"segregation_energy_eV": {"r²SCAN+rVV10": -1.3, "rev-vdW-DF2": -1.1, "RPBE+D4": -1.29}, "agreement": "The methods agree on the sign. In r²SCAN+rVV10, rev-vdW-DF2 and RPBE+D4 the interface binds the guest. They span 0.20 eV, or 15% of the largest."}, "cohesion": {"method": "The cell is parted between its two materials by 13 Å of vacuum, with a dipole correction, and relaxed. The change in the work of separation is the guest's energy on the faces less that in its lowest form at the interface (Rice and Wang's measure), so a positive one strengthens it and a negative one embrittles it. This is ideal brittle parting, with no plasticity, and it matters only as far as the guest gathers there. r²SCAN+rVV10 relaxed 4 of the potential's forms on the faces. The two materials stay joined at the cell's second interface.", "lab_check": "This sort missed its lab check, of the sign of a guest's effect on adhesion. With the guest in the lowest form that counted on either face, r²SCAN (in some cases r²SCAN+rVV10) had the right sign in 12 of 13 cases where it lowers a measured adhesion, and in 6 of 11 where it raises one (3 of 11 before we found values on oxides' faces unsound, and stopped counting them). With the guest kept on the wire's face those were 9 of 13 and 9 of 11. Most of the measurements are loose, and a bare face can be far more reactive than a real one.", "doubts": ["Some of these results are doubtful; see the notes after them."], "with_the_guest_on_the_face_of_the_wire": {"form": "1.8 Å beyond the outermost plane of the face of CuAl2, with one Al site left empty 2.6 Å away", "r²SCAN+rVV10": {"site_without_the_guest": {"neighbours": "2 Cu at a mean 2.46 Å and 8 Al at a mean 3.01 Å"}, "guest_off_that_site_A": 2.63, "guest_to_neighbours_A": {"Al": [2.21, 2.26]}, "largest_move_of_the_host_A": 0.61, "guest_Bader_charge_e": -1.52, "change_in_work_function_eV": 0.52, "segregation_energy_eV": -1.84}, "change_in_work_of_separation_eV_per_guest": {"r²SCAN+rVV10": -0.54, "rev-vdW-DF2": -0.47, "RPBE+D4": -0.27}, "at_this_coverage": {"r²SCAN+rVV10": {"J_m2": -0.08, "percent_of_the_clean_work": -23.0}}, "agreement": "The methods agree on the sign. In r²SCAN+rVV10, rev-vdW-DF2 and RPBE+D4 it lowers the work of separation of the interface. They span 0.27 eV, or 50% of the largest."}, "with_the_guest_on_the_face_of_the_other_material": {"form": "2.1 Å beyond the outermost plane of the face of C, with one Al site left empty on the other face", "r²SCAN+rVV10": {"site_without_the_guest": {"neighbours": "2 Cu at a mean 2.46 Å and 8 Al at a mean 3.00 Å"}, "guest_to_neighbours_A": {"C": [1.9, 1.91]}, "largest_move_of_the_host_A": 0.37, "guest_Bader_charge_e": -0.09, "change_in_work_function_eV": 0.25, "segregation_energy_eV": 2.81}, "change_in_work_of_separation_eV_per_guest": {"r²SCAN+rVV10": 4.1, "rev-vdW-DF2": 3.74, "RPBE+D4": 4.12}, "at_this_coverage": {"r²SCAN+rVV10": {"J_m2": 0.61, "percent_of_the_clean_work": 174.3}}, "agreement": "The methods agree on the sign. In r²SCAN+rVV10, rev-vdW-DF2 and RPBE+D4 it raises the work of this parting, which isn't the easiest. They span 0.38 eV, or 9% of the largest."}, "notes_on_the_results": {"doubts": ["In RPBE+D4, on the faces, the program questioned a state or an energy (dispersion_reference_change)."]}}, "structure": {"about": "The lowest form at the interface, relaxed in r²SCAN+rVV10, in Å, from the guest outwards. The interface is normal to z.", "cell": [[5.99, 5.99, 0.0], [-11.981, 5.99, 0.0], [-0.42, -0.42, 19.72]], "atoms": "S 0.00 0.00 0.00; Al 2.10 0.61 -0.65; Al 0.66 -1.97 -0.99; Cu -0.08 1.64 -1.66; C -0.06 0.54 2.92; C 0.35 -0.85 2.90; Al 0.95 -0.40 -3.15; C -1.45 0.95 2.88; C 0.95 1.54 2.88; C -0.65 -1.85 2.86; Al -2.23 2.58 -0.74; C 1.74 -1.26 2.86; Al -2.12 0.69 -2.96; Cu 2.96 -1.35 -1.79; C -2.45 -0.06 2.84; Cu -3.05 -1.35 -1.77; C -2.05 -1.45 2.84; C 2.34 1.14 2.85; Al -1.01 -2.25 -3.07; Al 0.90 3.78 -0.73; C 2.74 -0.25 2.84; Al -3.99 0.67 -0.74; C 0.54 2.94 2.84; C -1.85 2.34 2.85; C -0.25 -3.25 2.82; Al 1.99 2.56 -2.98; C 2.15 -2.65 2.82; Cu -0.06 1.64 -4.11; C -0.85 3.34 2.84; Cu -0.04 -4.25 -1.66; Al 3.78 2.55 -0.79; C 1.14 -3.65 2.81; C -3.84 0.35 2.82; C -3.05 -2.45 2.82; Al -1.01 3.68 -2.95; C 3.34 2.14 2.83; Al 2.03 -3.37 -3.00; Al 3.93 0.72 -3.03; C 4.14 -0.66 2.81; Al 4.99 -0.37 -0.73; C -3.25 2.74 2.83; Al 3.90 -3.38 -0.76; Cu -3.05 -1.34 -4.17; Cu 3.01 -1.34 -4.21; C -4.25 1.74 2.82; C 3.54 -3.05 2.81; Al -1.00 -0.37 -5.39; C -4.85 -0.66 2.81; C -4.44 -2.05 2.82; Al 2.06 -5.21 -0.73; C -1.25 4.73 2.82; Al -4.00 2.62 -3.02; C 4.54 -2.05 2.81; C 4.74 1.74 2.81; Al 2.03 0.72 -5.41; Cu -3.05 4.68 -1.70; C 5.14 0.35 2.80; Al 0.94 -2.28 -5.39; Al -5.11 -0.40 -3.02; C 1.55 -5.04 2.80; Cu -0.02 -4.30 -4.14; C -0.09 0.40 6.13; C -3.65 4.14 2.82; C -1.10 -0.60 6.10; C 1.31 0.00 6.10; Al 5.03 -2.27 -3.02; Al -2.06 2.62 -5.34; Al -5.14 3.77 -0.75; C -2.65 5.14 2.82; C -0.49 1.80 6.15; C -0.69 -1.99 6.09; Cu -6.02 1.67 -1.73; C 1.70 -1.39 6.13; Al 0.92 3.68 -5.34; C 3.94 -4.45 2.81; C 2.31 1.00 6.09; C 0.70 -2.40 6.10; C -2.48 -0.19 6.11; C -5.64 2.14 2.81; Al -3.99 0.70 -5.37; C 0.52 2.80 6.11; Cu -0.03 1.66 -6.53; C -1.89 2.20 6.10; C 2.94 -5.45 2.81; C 1.90 2.39 6.10; C -2.89 1.20 6.09; C -6.24 -0.25 2.81; Cu -3.04 4.66 -4.15; Al -6.95 -0.38 -0.73; C 5.94 -2.45 2.81; C -1.69 -2.99 6.11; C 6.54 -0.06 2.80; C 3.10 -1.80 6.15; C 3.70 0.60 6.10; Al 3.94 2.63 -5.38; C -3.49 -1.19 6.17; C 1.11 -3.79 6.11; C -6.64 1.14 2.81; Cu -3.03 -1.33 -6.56; Cu 2.99 -1.33 -6.58; C -3.08 -2.60 6.15; Al 5.03 -0.36 -5.38; C 0.11 4.20 6.09; C 4.11 -0.79 6.11; C -2.28 3.59 6.11; Al 3.93 -3.37 -5.39; Cu -6.04 1.66 -4.17; Al 6.90 -0.35 -2.98; C -4.28 1.60 6.09; C 6.94 -1.45 2.81; C 3.50 -3.20 6.10; C -1.29 4.60 6.09; Al 2.00 -5.30 -5.36; C 2.50 -4.19 6.09; Al 0.92 -0.37 -7.76; C -4.89 -0.79 6.11; C 4.70 1.60 6.15; Al -2.07 0.72 -7.74; C -5.28 0.60 6.12; Al -0.96 -2.27 -7.74; C -3.68 4.00 6.17; Al -5.06 3.69 -5.36; C -4.69 2.99 6.11; C 5.50 -1.20 6.09; Al 2.02 2.62 -7.74; Cu -0.41 1.29 8.40; Cu -3.03 4.65 -6.54; C 4.90 -3.59 6.11; Al -0.98 3.70 -7.73; Al -8.07 0.71 -3.00; Al 2.03 -3.37 -7.74; Al 3.93 0.73 -7.75; C 6.10 1.20 6.17; C 2.90 -5.59 6.09; Al -6.99 -0.38 -5.35; C 5.90 -2.59 6.09; C 6.50 -0.20 6.11; Cu 2.60 -1.72 8.40; Cu 5.98 1.67 -6.55; Cu -6.03 1.65 -6.55; Al -3.99 2.59 -7.73; Cu -0.02 1.68 -8.95; C -6.68 1.00 6.17; Cu -3.40 -1.71 8.40; Al -5.08 -0.40 -7.73; Al 5.02 -2.29 -7.75; Cu -3.01 -1.32 -8.95; Cu 2.98 -1.32 -8.96; Al -1.38 -0.78 9.65; Al 1.63 0.32 9.65; C -7.69 -0.01 6.11; C 7.89 -0.59 6.12; Cu -3.53 4.16 8.41; Al 0.53 -2.68 9.65; Cu 5.59 1.28 8.40; Al -2.50 2.17 9.66; Al 0.53 3.31 9.66; Al 6.90 -0.38 -7.73; Al 3.53 2.23 9.65; Cu -3.05 4.63 -8.93; Al -4.42 0.29 9.66; Cu -6.52 1.16 8.41; Al 4.62 -0.78 9.66; Cu 5.98 1.68 -8.95; Cu -6.04 1.63 -8.94; Al 3.47 -3.80 9.66; Al -8.08 0.70 -7.73; Al -5.53 3.24 9.66; Al -7.44 -0.84 9.66; Al 7.58 0.26 9.66"}, "notes_on_the_results": {"doubts": ["In RPBE+D4, at the interface, the program questioned a state or an energy (dispersion_reference_change)."]}, "run_times": ["r²SCAN+rVV10 stresses of the perfect crystal, for its lattice, in the DFT code (6 atoms): 122 s on 16 vCPUs (AMD EPYC).", "relaxations with the learned potential PET-MAD, which propose the guest's sites, 3 runs (96 to 170 atoms): 79 to 483 s each on 16 vCPUs (AMD EPYC, Intel Xeon).", "r²SCAN+rVV10 relaxation, 31 runs (96 to 170 atoms): 96 to 2,901 s each on 8 vCPUs (AMD EPYC, Intel Xeon).", "r²SCAN+rVV10 single point, with a search for lower electronic states, in the DFT code, 2 runs (96 atoms): 404 to 435 s each on 8 vCPUs (Intel Xeon).", "rev-vdW-DF2 stresses of the perfect crystal, for its lattice, in the DFT code (6 atoms): 88 s on 16 vCPUs (AMD EPYC).", "rev-vdW-DF2 single point, with a search for lower electronic states, in the DFT code, 2 runs (96 atoms): 165 to 508 s each on 8 vCPUs (AMD EPYC, Intel Xeon).", "RPBE+D4 stresses of the perfect crystal, for its lattice, in the DFT code (6 atoms): 64 s on 16 vCPUs (AMD EPYC).", "RPBE+D4 single point, with a search for lower electronic states, in the DFT code, 2 runs (96 atoms): 210 to 394 s each on 8 vCPUs (AMD EPYC, Intel Xeon).", "r²SCAN+rVV10 single point, with a search for lower electronic states, in the DFT code, 2 runs (170 atoms): 30 to 40 s each on one H200.", "r²SCAN+rVV10 single point, with a search for lower electronic states, in the DFT code, 7 runs (170 atoms): 390 to 1,701 s each on 16 vCPUs (AMD EPYC, Intel Xeon).", "rev-vdW-DF2 single point, with a search for lower electronic states, in the DFT code (170 atoms): 238 s on 16 vCPUs (Intel Xeon).", "rev-vdW-DF2 single point, with a search for lower electronic states, in the DFT code, 2 runs (170 atoms): 19 to 22 s each on one H200.", "RPBE+D4 single point, with a search for lower electronic states, in the DFT code (170 atoms): 229 s on 16 vCPUs (Intel Xeon).", "RPBE+D4 single point, with a search for lower electronic states, in the DFT code, 2 runs (170 atoms): 18 to 20 s each on one H200.", "r²SCAN+rVV10 single point, with a search for lower electronic states, in the DFT code, 3 runs (170 atoms): 50 to 60 s each on one H100.", "rev-vdW-DF2 single point, with a search for lower electronic states, in the DFT code, 3 runs (170 atoms): 25 to 30 s each on one H100.", "RPBE+D4 single point, with a search for lower electronic states, in the DFT code, 3 runs (170 atoms): 22 to 23 s each on one H100."]}